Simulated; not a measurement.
{"material": "amorphous Dy₂Hf₂O₇ on GaN", "family": "amorphous insulators on GaN and silicon carbide", "design": {"channel": "GaN", "host": "Hf", "guest": "Dy", "share": 0.5, "nitrogen": 0}, "what": "one periodic stack of amorphous Dy₂Hf₂O₇ and GaN(0001), with two interfaces", "formula": "Dy18Ga120Hf18H18N120O72", "method": "Quenched from the melt with the learned potential PET-MAD, and partly relaxed in r²SCAN (our DFT code) with the channel's inner planes held. The barriers use this stack's line-up, HSE06 edges for the channel, and dielectric-dependent PBE0 edges for the vibrating glass. The channel is two mirrored halves, whose backs are capped with hydrogen and face each other across a gap.", "check_against_measurements": {"summary": "Barriers for holes were compared with 18 photoemission values from three groups, mostly of simple oxides on GaN. A change of insulator within one group's values was 0.63 eV off, against 1.03 eV for predicting no change, but among the metal oxides alone it was hardly better than predicting no change. Barriers for electrons failed the same check (1.6 eV off, no better than no change), and oxynitrides, the interface's own dipole and the other properties are unchecked.", "properties": {"barrier for holes": {"bar": "missed, with an error in a change of 0.63 eV, where 0.5 was allowed and predicting no change gives 1.03", "least_change_taken_as_resolved": "0.65 eV"}}, "failed": {"barrier for electrons": "an error in a change of 1.63 eV, against a bar of 0.50 and 1.60 for predicting no change"}}, "known_limit": "Against 12 measured cases on GaN and SiC, ten of this method's conduction edges were within about 0.8 eV, as often high as low. MgO's was about 3 eV too low, and that of an oxide of Al and Ti 1.5 eV too high. So a change in the barrier for electrons between insulators was no better than predicting none. Where our DFT code holds a lanthanide's 4f shell in the core, it uses pslibrary's PAW files with an added f projector. That projector was set by agreement with VASP, so a repeat in VASP isn't wholly independent.", "caveats": ["The learned potential treated Dy as Y. DFT has Dy with its 4f shell in the core, so the edges leave out any 4f levels.", "By our own rule, a cell is partly crystallised if its cations' strongest Bragg peak is over half a perfect crystal's. Glassy ones have 0.15 to 0.4 of it, and some lie between.", "The hybrid's gaps of these glasses can miss those of real films by about 2 eV either way. Silica's is 9.9 eV against a measured 8.9 (Afanas'ev and Stesmans, 2000), and MgO's barriers on GaN are 2.3 eV for holes and 0.1 for electrons, against a measured 1.2 and 2.8 (Supardan and colleagues, 2019)."], "against_photoemission": "This very pair wasn't compared. In the check's HfO₂ on GaN, the barrier for holes is 0.31 eV above the median of 2 series of measurements (whose values span 1.3 eV). This design may miss by another amount.", "quench_ps": 13.8, "partly_crystallised": false, "strongest_bragg_peak_of_the_cations": 0.3, "barriers_ev": {"electrons": 1.446, "holes": 1.472}, "r2scan_gap_at_one_k_point_ev": 2.417, "largest_force_left_ev_angstrom": 0.09, "structure_from_learned_potential": {"lattice_angstrom": [[9.567, 5.524, 0.0], [-9.567, 5.524, 0.0], [0.0, 0.0, 44.922]], "sites_fractional": [["Ga", 0.9984, 0.5047, 0.6262], ["Ga", 0.163, 0.8312, 0.6229], ["Ga", 0.992, 0.0002, 0.6293], ["Ga", 0.165, 0.3322, 0.6229], ["Ga", 0.3307, 0.6609, 0.6223], ["Ga", 0.3326, 0.1646, 0.626], ["Ga", 0.4999, 0.4996, 0.6238], ["Ga", 0.663, 0.8314, 0.624], ["Ga", 0.4958, 0.9936, 0.6219], ["Ga", 0.6638, 0.3309, 0.6258], ["Ga", 0.8266, 0.665, 0.6272], ["Ga", 0.8332, 0.1694, 0.6237], ["N", 0.1639, 0.6655, 0.6094], ["N", 0.3303, 0.9994, 0.6098], ["N", 0.1623, 0.16, 0.6119], ["N", 0.3328, 0.4963, 0.609], ["N", 0.4981, 0.8294, 0.609], ["N", 0.497, 0.3303, 0.6107], ["N", 0.6653, 0.6667, 0.61], ["N", 0.8316, 0.9999, 0.6108], ["N", 0.6638, 0.1639, 0.6102], ["N", 0.8292, 0.5, 0.6116], ["N", 0.9942, 0.8339, 0.6126], ["N", 0.999, 0.3376, 0.6103], ["Ga", 0.1657, 0.666, 0.5665], ["Ga", 0.3328, 0.0004, 0.5665], ["Ga", 0.1657, 0.1646, 0.5677], ["Ga", 0.3337, 0.4995, 0.5662], ["Ga", 0.5002, 0.8328, 0.5661], ["Ga", 0.4996, 0.3326, 0.5672], ["Ga", 0.667, 0.6666, 0.5669], ["Ga", 0.834, 1.0, 0.5673], ["Ga", 0.6668, 0.1669, 0.5668], ["Ga", 0.8329, 0.5003, 0.5678], ["Ga", 0.9982, 0.8337, 0.568], ["Ga", 0.9999, 0.3346, 0.5669], ["N", 0.0, 0.5, 0.5525], ["N", 0.1667, 0.8333, 0.5525], ["N", 0.0, 0.0, 0.5525], ["N", 0.1667, 0.3333, 0.5525], ["N", 0.3333, 0.6667, 0.5525], ["N", 0.3333, 0.1667, 0.5525], ["N", 0.5, 0.5, 0.5525], ["N", 0.6667, 0.8333, 0.5525], ["N", 0.5, 0.0, 0.5525], ["N", 0.6667, 0.3333, 0.5525], ["N", 0.8333, 0.6667, 0.5525], ["N", 0.8333, 0.1667, 0.5525], ["Ga", 0.0, 0.5, 0.5089], ["Ga", 0.1667, 0.8333, 0.5089], ["Ga", 0.0, 0.0, 0.5089], ["Ga", 0.1667, 0.3333, 0.5089], ["Ga", 0.3333, 0.6667, 0.5089], ["Ga", 0.3333, 0.1667, 0.5089], ["Ga", 0.5, 0.5, 0.5089], ["Ga", 0.6667, 0.8333, 0.5089], ["Ga", 0.5, 0.0, 0.5089], ["Ga", 0.6667, 0.3333, 0.5089], ["Ga", 0.8333, 0.6667, 0.5089], ["Ga", 0.8333, 0.1667, 0.5089], ["N", 0.1667, 0.6667, 0.4947], ["N", 0.3333, 1.0, 0.4947], ["N", 0.1667, 0.1667, 0.4947], ["N", 0.3333, 0.5, 0.4947], ["N", 0.5, 0.8333, 0.4947], ["N", 0.5, 0.3333, 0.4947], ["N", 0.6667, 0.6667, 0.4947], ["N", 0.8333, 1.0, 0.4947], ["N", 0.6667, 0.1667, 0.4947], ["N", 0.8333, 0.5, 0.4947], ["N", 0.0, 0.8333, 0.4947], ["N", 1.0, 0.3333, 0.4947], ["Ga", 0.1667, 0.6667, 0.4511], ["Ga", 0.3333, 1.0, 0.4511], ["Ga", 0.1667, 0.1667, 0.4511], ["Ga", 0.3333, 0.5, 0.4511], ["Ga", 0.5, 0.8333, 0.4511], ["Ga", 0.5, 0.3333, 0.4511], ["Ga", 0.6667, 0.6667, 0.4511], ["Ga", 0.8333, 1.0, 0.4511], ["Ga", 0.6667, 0.1667, 0.4511], ["Ga", 0.8333, 0.5, 0.4511], ["Ga", 0.0, 0.8333, 0.4511], ["Ga", 1.0, 0.3333, 0.4511], ["N", 0.0, 0.5, 0.4369], ["N", 0.1667, 0.8333, 0.4369], ["N", 0.0, 0.0, 0.4369], ["N", 0.1667, 0.3333, 0.4369], ["N", 0.3333, 0.6667, 0.4369], ["N", 0.3333, 0.1667, 0.4369], ["N", 0.5, 0.5, 0.4369], ["N", 0.6667, 0.8333, 0.4369], ["N", 0.5, 0.0, 0.4369], ["N", 0.6667, 0.3333, 0.4369], ["N", 0.8333, 0.6667, 0.4369], ["N", 0.8333, 0.1667, 0.4369], ["Ga", 0.0, 0.5, 0.3933], ["Ga", 0.1667, 0.8333, 0.3933], ["Ga", 0.0, 0.0, 0.3933], ["Ga", 0.1667, 0.3333, 0.3933], ["Ga", 0.3333, 0.6667, 0.3933], ["Ga", 0.3333, 0.1667, 0.3933], ["Ga", 0.5, 0.5, 0.3933], ["Ga", 0.6667, 0.8333, 0.3933], ["Ga", 0.5, 0.0, 0.3933], ["Ga", 0.6667, 0.3333, 0.3933], ["Ga", 0.8333, 0.6667, 0.3933], ["Ga", 0.8333, 0.1667, 0.3933], ["N", 0.1667, 0.6667, 0.3791], ["N", 0.3333, 1.0, 0.3791], ["N", 0.1667, 0.1667, 0.3791], ["N", 0.3333, 0.5, 0.3791], ["N", 0.5, 0.8333, 0.3791], ["N", 0.5, 0.3333, 0.3791], ["N", 0.6667, 0.6667, 0.3791], ["N", 0.8333, 1.0, 0.3791], ["N", 0.6667, 0.1667, 0.3791], ["N", 0.8333, 0.5, 0.3791], ["N", 0.0, 0.8333, 0.3791], ["N", 1.0, 0.3333, 0.3791], ["H", 0.3333, 1.0, 0.3564], ["H", 0.1667, 0.1667, 0.3564], ["H", 0.3333, 0.5, 0.3564], ["H", 0.5, 0.8333, 0.3564], ["H", 0.6667, 0.6667, 0.3564], ["H", 0.6667, 0.1667, 0.3564], ["H", 0.8333, 0.5, 0.3564], ["H", 0.0, 0.8333, 0.3564], ["H", 1.0, 0.3333, 0.3564], ["Ga", 0.0025, 0.4969, 1.0], ["Ga", 0.1689, 0.8342, 0.9995], ["Ga", 0.0048, 0.0108, 0.9976], ["Ga", 0.1781, 0.3383, 0.0011], ["Ga", 0.3315, 0.6648, 0.0019], ["Ga", 0.3367, 0.1669, 0.0002], ["Ga", 0.5121, 0.5036, 0.0007], ["Ga", 0.6699, 0.834, 0.0023], ["Ga", 0.5041, 0.0044, 0.9993], ["Ga", 0.6694, 0.334, 0.9997], ["Ga", 0.8391, 0.6773, 0.998], ["Ga", 0.8362, 0.168, 0.0], ["N", 0.1656, 0.6664, 0.015], ["N", 0.3364, 0.9997, 0.0139], ["N", 0.1716, 0.1684, 0.0145], ["N", 0.3443, 0.5053, 0.0149], ["N", 0.5006, 0.8356, 0.0139], ["N", 0.5035, 0.3326, 0.0148], ["N", 0.6734, 0.67, 0.0153], ["N", 0.8356, 0.0026, 0.0145], ["N", 0.6696, 0.1686, 0.0142], ["N", 0.8371, 0.5054, 0.0125], ["N", 0.0047, 0.8416, 0.0126], ["N", 0.0054, 0.3325, 0.0144], ["Ga", 0.1661, 0.6667, 0.058], ["Ga", 0.3338, 0.9998, 0.0575], ["Ga", 0.1669, 0.1662, 0.0576], ["Ga", 0.335, 0.5006, 0.0581], ["Ga", 0.5001, 0.8341, 0.0577], ["Ga", 0.5003, 0.3329, 0.0578], ["Ga", 0.6678, 0.6667, 0.0582], ["Ga", 0.8345, 0.0009, 0.0577], ["Ga", 0.667, 0.1669, 0.0576], ["Ga", 0.8339, 0.5012, 0.0569], ["Ga", 0.0004, 0.8347, 0.0567], ["Ga", 0.0006, 0.3331, 0.0577], ["N", 0.0, 0.5, 0.0721], ["N", 0.1667, 0.8333, 0.0721], ["N", 0.0, 0.0, 0.0721], ["N", 0.1667, 0.3333, 0.0721], ["N", 0.3333, 0.6667, 0.0721], ["N", 0.3333, 0.1667, 0.0721], ["N", 0.5, 0.5, 0.0721], ["N", 0.6667, 0.8333, 0.0721], ["N", 0.5, 0.0, 0.0721], ["N", 0.6667, 0.3333, 0.0721], ["N", 0.8333, 0.6667, 0.0721], ["N", 0.8333, 0.1667, 0.0721], ["Ga", 0.0, 0.5, 0.1156], ["Ga", 0.1667, 0.8333, 0.1156], ["Ga", 0.0, 0.0, 0.1156], ["Ga", 0.1667, 0.3333, 0.1156], ["Ga", 0.3333, 0.6667, 0.1156], ["Ga", 0.3333, 0.1667, 0.1156], ["Ga", 0.5, 0.5, 0.1156], ["Ga", 0.6667, 0.8333, 0.1156], ["Ga", 0.5, 0.0, 0.1156], ["Ga", 0.6667, 0.3333, 0.1156], ["Ga", 0.8333, 0.6667, 0.1156], ["Ga", 0.8333, 0.1667, 0.1156], ["N", 0.1667, 0.6667, 0.1299], ["N", 0.3333, 1.0, 0.1299], ["N", 0.1667, 0.1667, 0.1299], ["N", 0.3333, 0.5, 0.1299], ["N", 0.5, 0.8333, 0.1299], ["N", 0.5, 0.3333, 0.1299], ["N", 0.6667, 0.6667, 0.1299], ["N", 0.8333, 1.0, 0.1299], ["N", 0.6667, 0.1667, 0.1299], ["N", 0.8333, 0.5, 0.1299], ["N", 0.0, 0.8333, 0.1299], ["N", 1.0, 0.3333, 0.1299], ["Ga", 0.1667, 0.6667, 0.1734], ["Ga", 0.3333, 1.0, 0.1734], ["Ga", 0.1667, 0.1667, 0.1734], ["Ga", 0.3333, 0.5, 0.1734], ["Ga", 0.5, 0.8333, 0.1734], ["Ga", 0.5, 0.3333, 0.1734], ["Ga", 0.6667, 0.6667, 0.1734], ["Ga", 0.8333, 1.0, 0.1734], ["Ga", 0.6667, 0.1667, 0.1734], ["Ga", 0.8333, 0.5, 0.1734], ["Ga", 0.0, 0.8333, 0.1734], ["Ga", 1.0, 0.3333, 0.1734], ["N", 0.0, 0.5, 0.1877], ["N", 0.1667, 0.8333, 0.1877], ["N", 0.0, 0.0, 0.1877], ["N", 0.1667, 0.3333, 0.1877], ["N", 0.3333, 0.6667, 0.1877], ["N", 0.3333, 0.1667, 0.1877], ["N", 0.5, 0.5, 0.1877], ["N", 0.6667, 0.8333, 0.1877], ["N", 0.5, 0.0, 0.1877], ["N", 0.6667, 0.3333, 0.1877], ["N", 0.8333, 0.6667, 0.1877], ["N", 0.8333, 0.1667, 0.1877], ["Ga", 0.0, 0.5, 0.2313], ["Ga", 0.1667, 0.8333, 0.2313], ["Ga", 0.0, 0.0, 0.2313], ["Ga", 0.1667, 0.3333, 0.2313], ["Ga", 0.3333, 0.6667, 0.2313], ["Ga", 0.3333, 0.1667, 0.2313], ["Ga", 0.5, 0.5, 0.2313], ["Ga", 0.6667, 0.8333, 0.2313], ["Ga", 0.5, 0.0, 0.2313], ["Ga", 0.6667, 0.3333, 0.2313], ["Ga", 0.8333, 0.6667, 0.2313], ["Ga", 0.8333, 0.1667, 0.2313], ["N", 0.1667, 0.6667, 0.2455], ["N", 0.3333, 1.0, 0.2455], ["N", 0.1667, 0.1667, 0.2455], ["N", 0.3333, 0.5, 0.2455], ["N", 0.5, 0.8333, 0.2455], ["N", 0.5, 0.3333, 0.2455], ["N", 0.6667, 0.6667, 0.2455], ["N", 0.8333, 1.0, 0.2455], ["N", 0.6667, 0.1667, 0.2455], ["N", 0.8333, 0.5, 0.2455], ["N", 0.0, 0.8333, 0.2455], ["N", 1.0, 0.3333, 0.2455], ["H", 0.3333, 1.0, 0.2682], ["H", 0.1667, 0.1667, 0.2682], ["H", 0.3333, 0.5, 0.2682], ["H", 0.5, 0.8333, 0.2682], ["H", 0.6667, 0.6667, 0.2682], ["H", 0.6667, 0.1667, 0.2682], ["H", 0.8333, 0.5, 0.2682], ["H", 0.0, 0.8333, 0.2682], ["H", 1.0, 0.3333, 0.2682], ["O", 0.2181, 0.3212, 0.9005], ["Dy", 0.0158, 0.3543, 0.6904], ["O", 0.4601, 0.5501, 0.7195], ["Hf", 0.1475, 0.6538, 0.9353], ["O", 0.6442, 0.2979, 0.6658], ["O", 0.9592, 0.3896, 0.8412], ["O", 0.5664, 0.2397, 0.73], ["Dy", 0.2397, 0.8134, 0.7552], ["O", 0.9269, 0.9511, 0.7732], ["O", 0.9911, 0.0464, 0.9579], ["O", 0.3418, 0.9748, 0.7149], ["O", 0.1946, 0.3789, 0.7785], ["O", 0.2829, 0.6679, 0.7818], ["O", 0.6667, 0.833, 0.6655], ["Dy", 0.3315, 0.355, 0.6918], ["O", 0.1335, 0.2152, 0.8426], ["O", 0.517, 0.0084, 0.9565], ["O", 0.2879, 0.5521, 0.8343], ["Hf", 0.921, 0.4618, 0.8804], ["O", 0.1806, 0.3795, 0.7223], ["O", 0.5542, 0.4938, 0.9608], ["O", 0.7295, 0.362, 0.9049], ["O", 0.1192, 0.9425, 0.9071], ["Dy", 0.5377, 0.9059, 0.8742], ["O", 0.8966, 0.1586, 0.7272], ["O", 0.8104, 0.7468, 0.8854], ["Dy", 0.311, 0.5317, 0.8812], ["O", 0.6573, 0.8196, 0.9613], ["O", 0.07, 0.784, 0.723], ["Hf", 0.4982, 0.8145, 0.9394], ["O", 0.8035, 0.662, 0.6685], ["O", 0.6475, 0.072, 0.7076], ["O", 0.0721, 0.9438, 0.8507], ["O", 0.3466, 0.1637, 0.9592], ["O", 0.8779, 0.2639, 0.8978], ["O", 0.3572, 0.1897, 0.8935], ["Hf", 0.513, 0.1363, 0.689], ["Hf", 0.4558, 0.7229, 0.8099], ["Dy", 0.116, 0.5896, 0.8179], ["O", 0.3397, 0.1567, 0.6687], ["O", 0.682, 0.3328, 0.958], ["Hf", 0.7464, 0.221, 0.7393], ["O", 0.6768, 0.9786, 0.9142], ["Dy", 0.3299, 0.007, 0.9271], ["O", 0.7015, 0.054, 0.8426], ["O", 0.1219, 0.5146, 0.9006], ["O", 0.3325, 0.8167, 0.9105], ["O", 0.2196, 0.1292, 0.7861], ["Dy", 0.3161, 0.3457, 0.8115], ["Hf", 0.5729, 0.0467, 0.8085], ["O", 0.8337, 0.183, 0.9589], ["Hf", 0.31, 0.7954, 0.6853], ["Dy", 0.8371, 0.8971, 0.929], ["O", 0.4866, 0.3361, 0.7827], ["Dy", 0.7212, 0.7604, 0.7648], ["O", 0.5594, 0.2071, 0.8347], ["O", 0.4076, 0.0174, 0.7781], ["O", 0.5369, 0.1075, 0.8964], ["O", 0.7415, 0.6248, 0.7282], ["Hf", 0.317, 0.5449, 0.7487], ["O", 0.7441, 0.6456, 0.8126], ["O", 0.4865, 0.7008, 0.9043], ["Dy", 0.06, 0.9215, 0.8029], ["O", 0.6045, 0.8968, 0.7882], ["Hf", 0.6422, 0.6628, 0.694], ["O", 0.0512, 0.6586, 0.8572], ["Hf", 0.7874, 0.0044, 0.6922], ["O", 0.9725, 0.9981, 0.6726], ["O", 0.3224, 0.6706, 0.9602], ["O", 0.5098, 0.5055, 0.6648], ["O", 0.7133, 0.2286, 0.7834], ["O", 0.2858, 0.687, 0.7238], ["Dy", 0.6746, 0.3981, 0.8078], ["O", 0.9697, 0.0809, 0.8953], ["O", 0.4838, 0.6027, 0.78], ["O", 0.883, 0.404, 0.7251], ["O", 0.8314, 0.6952, 0.9563], ["O", 0.1664, 0.8257, 0.6645], ["Hf", 0.6657, 0.6174, 0.8534], ["O", 0.1764, 0.824, 0.9585], ["Dy", 0.9146, 0.1802, 0.8557], ["Hf", 0.3915, 0.1686, 0.7578], ["O", 0.0262, 0.4879, 0.9596], ["O", 0.7523, 0.4718, 0.8555], ["O", 0.9546, 0.6203, 0.9124], ["O", 0.2159, 0.3542, 0.9611], ["O", 0.2456, 0.1651, 0.7269], ["Hf", 0.7192, 0.5103, 0.9351], ["O", 0.4216, 0.8731, 0.8314], ["O", 0.4946, 0.4222, 0.8455], ["O", 0.8509, 0.1724, 0.6646], ["O", 0.3287, 0.6592, 0.6627], ["O", 0.5668, 0.727, 0.8473], ["Hf", 0.5583, 0.2935, 0.8753], ["O", 0.5732, 0.4679, 0.9025], ["O", 0.0872, 0.7475, 0.792], ["O", 0.4669, 0.9652, 0.6631], ["Dy", 0.1438, 0.9722, 0.6951], ["Hf", 0.1553, 0.122, 0.8792], ["Dy", 0.3762, 0.3431, 0.9345], ["O", 0.9962, 0.5162, 0.6674], ["Dy", 0.0341, 0.2687, 0.933], ["O", 0.7085, 0.8425, 0.7213], ["Hf", 0.0055, 0.7844, 0.8805], ["Dy", 0.9005, 0.5958, 0.7033], ["O", 0.1689, 0.3316, 0.6634], ["Hf", 0.6982, 0.1773, 0.928], ["Dy", 0.0807, 0.1808, 0.7541]]}, "structure_after_r2scan": {"lattice_angstrom": [[9.567, 5.524, 0.0], [-9.567, 5.524, 0.0], [0.0, 0.0, 44.922]], "sites_fractional": [["Ga", 0.9983, 0.5047, 0.6263], ["Ga", 0.1626, 0.8311, 0.6229], ["Ga", 0.9916, 1.0, 0.6291], ["Ga", 0.1648, 0.3325, 0.623], ["Ga", 0.3309, 0.6615, 0.6223], ["Ga", 0.3321, 0.1644, 0.6259], ["Ga", 0.4995, 0.4993, 0.6239], ["Ga", 0.6629, 0.8314, 0.6238], ["Ga", 0.4955, 0.9936, 0.622], ["Ga", 0.6633, 0.3301, 0.6258], ["Ga", 0.8261, 0.6646, 0.6271], ["Ga", 0.8326, 0.1687, 0.6237], ["N", 0.1638, 0.6656, 0.6095], ["N", 0.3301, 0.9993, 0.6098], ["N", 0.1621, 0.1605, 0.6119], ["N", 0.3327, 0.4966, 0.6091], ["N", 0.4981, 0.8298, 0.6089], ["N", 0.4969, 0.3303, 0.6107], ["N", 0.6649, 0.6664, 0.6101], ["N", 0.8315, 0.9998, 0.6108], ["N", 0.6634, 0.1635, 0.6102], ["N", 0.829, 0.4997, 0.6117], ["N", 0.9938, 0.8336, 0.6126], ["N", 0.9987, 0.3374, 0.6104], ["Ga", 0.1657, 0.666, 0.5665], ["Ga", 0.3328, 0.0005, 0.5665], ["Ga", 0.1657, 0.1647, 0.5678], ["Ga", 0.3337, 0.4995, 0.5663], ["Ga", 0.5002, 0.8329, 0.5661], ["Ga", 0.4995, 0.3327, 0.5672], ["Ga", 0.6669, 0.6666, 0.5669], ["Ga", 0.8339, 0.0, 0.5673], ["Ga", 0.6667, 0.1668, 0.5668], ["Ga", 0.8329, 0.5003, 0.5678], ["Ga", 0.9981, 0.8337, 0.568], ["Ga", 1.0, 0.3347, 0.567], ["N", 0.0, 0.5, 0.5525], ["N", 0.1667, 0.8333, 0.5525], ["N", 0.0, 0.0, 0.5525], ["N", 0.1667, 0.3333, 0.5525], ["N", 0.3333, 0.6667, 0.5525], ["N", 0.3333, 0.1667, 0.5525], ["N", 0.5, 0.5, 0.5525], ["N", 0.6667, 0.8333, 0.5525], ["N", 0.5, 0.0, 0.5525], ["N", 0.6667, 0.3333, 0.5525], ["N", 0.8333, 0.6667, 0.5525], ["N", 0.8333, 0.1667, 0.5525], ["Ga", 0.0, 0.5, 0.5089], ["Ga", 0.1667, 0.8333, 0.5089], ["Ga", 0.0, 0.0, 0.5089], ["Ga", 0.1667, 0.3333, 0.5089], ["Ga", 0.3333, 0.6667, 0.5089], ["Ga", 0.3333, 0.1667, 0.5089], ["Ga", 0.5, 0.5, 0.5089], ["Ga", 0.6667, 0.8333, 0.5089], ["Ga", 0.5, 0.0, 0.5089], ["Ga", 0.6667, 0.3333, 0.5089], ["Ga", 0.8333, 0.6667, 0.5089], ["Ga", 0.8333, 0.1667, 0.5089], ["N", 0.1667, 0.6667, 0.4947], ["N", 0.3333, 1.0, 0.4947], ["N", 0.1667, 0.1667, 0.4947], ["N", 0.3333, 0.5, 0.4947], ["N", 0.5, 0.8333, 0.4947], ["N", 0.5, 0.3333, 0.4947], ["N", 0.6667, 0.6667, 0.4947], ["N", 0.8333, 1.0, 0.4947], ["N", 0.6667, 0.1667, 0.4947], ["N", 0.8333, 0.5, 0.4947], ["N", 0.0, 0.8333, 0.4947], ["N", 1.0, 0.3333, 0.4947], ["Ga", 0.1667, 0.6667, 0.4511], ["Ga", 0.3333, 1.0, 0.4511], ["Ga", 0.1667, 0.1667, 0.4511], ["Ga", 0.3333, 0.5, 0.4511], ["Ga", 0.5, 0.8333, 0.4511], ["Ga", 0.5, 0.3333, 0.4511], ["Ga", 0.6667, 0.6667, 0.4511], ["Ga", 0.8333, 1.0, 0.4511], ["Ga", 0.6667, 0.1667, 0.4511], ["Ga", 0.8333, 0.5, 0.4511], ["Ga", 0.0, 0.8333, 0.4511], ["Ga", 1.0, 0.3333, 0.4511], ["N", 0.0, 0.5, 0.4369], ["N", 0.1667, 0.8333, 0.4369], ["N", 0.0, 0.0, 0.4369], ["N", 0.1667, 0.3333, 0.4369], ["N", 0.3333, 0.6667, 0.4369], ["N", 0.3333, 0.1667, 0.4369], ["N", 0.5, 0.5, 0.4369], ["N", 0.6667, 0.8333, 0.4369], ["N", 0.5, 0.0, 0.4369], ["N", 0.6667, 0.3333, 0.4369], ["N", 0.8333, 0.6667, 0.4369], ["N", 0.8333, 0.1667, 0.4369], ["Ga", 0.0, 0.5, 0.3933], ["Ga", 0.1667, 0.8333, 0.3933], ["Ga", 0.0, 0.0, 0.3933], ["Ga", 0.1667, 0.3333, 0.3933], ["Ga", 0.3333, 0.6667, 0.3933], ["Ga", 0.3333, 0.1667, 0.3933], ["Ga", 0.5, 0.5, 0.3933], ["Ga", 0.6667, 0.8333, 0.3933], ["Ga", 0.5, 0.0, 0.3933], ["Ga", 0.6667, 0.3333, 0.3933], ["Ga", 0.8333, 0.6667, 0.3933], ["Ga", 0.8333, 0.1667, 0.3933], ["N", 0.1667, 0.6667, 0.3791], ["N", 0.3333, 1.0, 0.3791], ["N", 0.1667, 0.1667, 0.3791], ["N", 0.3333, 0.5, 0.3791], ["N", 0.5, 0.8333, 0.3791], ["N", 0.5, 0.3333, 0.3791], ["N", 0.6667, 0.6667, 0.3791], ["N", 0.8333, 1.0, 0.3791], ["N", 0.6667, 0.1667, 0.3791], ["N", 0.8333, 0.5, 0.3791], ["N", 0.0, 0.8333, 0.3791], ["N", 1.0, 0.3333, 0.3791], ["H", 0.3333, 1.0, 0.3564], ["H", 0.1667, 0.1667, 0.3564], ["H", 0.3333, 0.5, 0.3564], ["H", 0.5, 0.8333, 0.3564], ["H", 0.6667, 0.6667, 0.3564], ["H", 0.6667, 0.1667, 0.3564], ["H", 0.8333, 0.5, 0.3564], ["H", 0.0, 0.8333, 0.3564], ["H", 1.0, 0.3333, 0.3564], ["Ga", 0.0019, 0.4977, 0.0002], ["Ga", 0.1687, 0.8337, 0.999], ["Ga", 0.0032, 0.009, 0.9976], ["Ga", 0.1773, 0.3379, 0.0007], ["Ga", 0.3309, 0.6645, 0.0019], ["Ga", 0.3359, 0.1661, 0.9999], ["Ga", 0.5118, 0.5029, 0.0005], ["Ga", 0.6692, 0.8332, 0.0023], ["Ga", 0.504, 0.0039, 0.9991], ["Ga", 0.6684, 0.3331, 0.9997], ["Ga", 0.838, 0.6757, 0.998], ["Ga", 0.8356, 0.168, 0.0002], ["N", 0.1658, 0.6668, 0.015], ["N", 0.3362, 0.9993, 0.0136], ["N", 0.1705, 0.1676, 0.0142], ["N", 0.3438, 0.5047, 0.0145], ["N", 0.5003, 0.8353, 0.0139], ["N", 0.5026, 0.3318, 0.0147], ["N", 0.6729, 0.6694, 0.0153], ["N", 0.8351, 0.0021, 0.0144], ["N", 0.6691, 0.168, 0.0142], ["N", 0.8357, 0.5045, 0.0127], ["N", 0.0043, 0.8406, 0.0124], ["N", 0.0053, 0.3328, 0.0143], ["Ga", 0.1661, 0.6669, 0.058], ["Ga", 0.3337, 0.9998, 0.0573], ["Ga", 0.1668, 0.1661, 0.0575], ["Ga", 0.335, 0.5004, 0.0579], ["Ga", 0.4999, 0.8341, 0.0577], ["Ga", 0.5002, 0.3328, 0.0578], ["Ga", 0.6677, 0.6666, 0.0582], ["Ga", 0.8344, 0.0008, 0.0577], ["Ga", 0.6668, 0.1668, 0.0577], ["Ga", 0.8335, 0.5012, 0.0569], ["Ga", 0.0004, 0.8346, 0.0567], ["Ga", 0.0008, 0.3332, 0.0577], ["N", 0.0, 0.5, 0.0721], ["N", 0.1667, 0.8333, 0.0721], ["N", 0.0, 0.0, 0.0721], ["N", 0.1667, 0.3333, 0.0721], ["N", 0.3333, 0.6667, 0.0721], ["N", 0.3333, 0.1667, 0.0721], ["N", 0.5, 0.5, 0.0721], ["N", 0.6667, 0.8333, 0.0721], ["N", 0.5, 0.0, 0.0721], ["N", 0.6667, 0.3333, 0.0721], ["N", 0.8333, 0.6667, 0.0721], ["N", 0.8333, 0.1667, 0.0721], ["Ga", 0.0, 0.5, 0.1156], ["Ga", 0.1667, 0.8333, 0.1156], ["Ga", 0.0, 0.0, 0.1156], ["Ga", 0.1667, 0.3333, 0.1156], ["Ga", 0.3333, 0.6667, 0.1156], ["Ga", 0.3333, 0.1667, 0.1156], ["Ga", 0.5, 0.5, 0.1156], ["Ga", 0.6667, 0.8333, 0.1156], ["Ga", 0.5, 0.0, 0.1156], ["Ga", 0.6667, 0.3333, 0.1156], ["Ga", 0.8333, 0.6667, 0.1156], ["Ga", 0.8333, 0.1667, 0.1156], ["N", 0.1667, 0.6667, 0.1299], ["N", 0.3333, 1.0, 0.1299], ["N", 0.1667, 0.1667, 0.1299], ["N", 0.3333, 0.5, 0.1299], ["N", 0.5, 0.8333, 0.1299], ["N", 0.5, 0.3333, 0.1299], ["N", 0.6667, 0.6667, 0.1299], ["N", 0.8333, 1.0, 0.1299], ["N", 0.6667, 0.1667, 0.1299], ["N", 0.8333, 0.5, 0.1299], ["N", 0.0, 0.8333, 0.1299], ["N", 1.0, 0.3333, 0.1299], ["Ga", 0.1667, 0.6667, 0.1734], ["Ga", 0.3333, 1.0, 0.1734], ["Ga", 0.1667, 0.1667, 0.1734], ["Ga", 0.3333, 0.5, 0.1734], ["Ga", 0.5, 0.8333, 0.1734], ["Ga", 0.5, 0.3333, 0.1734], ["Ga", 0.6667, 0.6667, 0.1734], ["Ga", 0.8333, 1.0, 0.1734], ["Ga", 0.6667, 0.1667, 0.1734], ["Ga", 0.8333, 0.5, 0.1734], ["Ga", 0.0, 0.8333, 0.1734], ["Ga", 1.0, 0.3333, 0.1734], ["N", 0.0, 0.5, 0.1877], ["N", 0.1667, 0.8333, 0.1877], ["N", 0.0, 0.0, 0.1877], ["N", 0.1667, 0.3333, 0.1877], ["N", 0.3333, 0.6667, 0.1877], ["N", 0.3333, 0.1667, 0.1877], ["N", 0.5, 0.5, 0.1877], ["N", 0.6667, 0.8333, 0.1877], ["N", 0.5, 0.0, 0.1877], ["N", 0.6667, 0.3333, 0.1877], ["N", 0.8333, 0.6667, 0.1877], ["N", 0.8333, 0.1667, 0.1877], ["Ga", 0.0, 0.5, 0.2313], ["Ga", 0.1667, 0.8333, 0.2313], ["Ga", 0.0, 0.0, 0.2313], ["Ga", 0.1667, 0.3333, 0.2313], ["Ga", 0.3333, 0.6667, 0.2313], ["Ga", 0.3333, 0.1667, 0.2313], ["Ga", 0.5, 0.5, 0.2313], ["Ga", 0.6667, 0.8333, 0.2313], ["Ga", 0.5, 0.0, 0.2313], ["Ga", 0.6667, 0.3333, 0.2313], ["Ga", 0.8333, 0.6667, 0.2313], ["Ga", 0.8333, 0.1667, 0.2313], ["N", 0.1667, 0.6667, 0.2455], ["N", 0.3333, 1.0, 0.2455], ["N", 0.1667, 0.1667, 0.2455], ["N", 0.3333, 0.5, 0.2455], ["N", 0.5, 0.8333, 0.2455], ["N", 0.5, 0.3333, 0.2455], ["N", 0.6667, 0.6667, 0.2455], ["N", 0.8333, 1.0, 0.2455], ["N", 0.6667, 0.1667, 0.2455], ["N", 0.8333, 0.5, 0.2455], ["N", 0.0, 0.8333, 0.2455], ["N", 1.0, 0.3333, 0.2455], ["H", 0.3333, 1.0, 0.2682], ["H", 0.1667, 0.1667, 0.2682], ["H", 0.3333, 0.5, 0.2682], ["H", 0.5, 0.8333, 0.2682], ["H", 0.6667, 0.6667, 0.2682], ["H", 0.6667, 0.1667, 0.2682], ["H", 0.8333, 0.5, 0.2682], ["H", 0.0, 0.8333, 0.2682], ["H", 1.0, 0.3333, 0.2682], ["O", 0.2141, 0.3143, 0.9], ["Dy", 0.0122, 0.3523, 0.6905], ["O", 0.4568, 0.5505, 0.7194], ["Hf", 0.1455, 0.6516, 0.9349], ["O", 0.643, 0.2959, 0.6658], ["O", 0.954, 0.3822, 0.8414], ["O", 0.5628, 0.2371, 0.7301], ["Dy", 0.2363, 0.8111, 0.7552], ["O", 0.9205, 0.9476, 0.7731], ["O", 0.9866, 0.0384, 0.9574], ["O", 0.3396, 0.973, 0.715], ["O", 0.1885, 0.3756, 0.7784], ["O", 0.279, 0.6649, 0.7815], ["O", 0.6664, 0.8335, 0.6653], ["Dy", 0.3292, 0.3534, 0.6919], ["O", 0.1311, 0.2101, 0.8423], ["O", 0.5167, 0.0069, 0.9563], ["O", 0.281, 0.5456, 0.8337], ["Hf", 0.9203, 0.4575, 0.8804], ["O", 0.1775, 0.376, 0.7222], ["O", 0.5535, 0.4914, 0.9606], ["O", 0.729, 0.3568, 0.9049], ["O", 0.1219, 0.9359, 0.9053], ["Dy", 0.5317, 0.8984, 0.8743], ["O", 0.8939, 0.1578, 0.727], ["O", 0.806, 0.7423, 0.8854], ["Dy", 0.3075, 0.5247, 0.8806], ["O", 0.6545, 0.8164, 0.9614], ["O", 0.0673, 0.785, 0.7231], ["Hf", 0.4953, 0.8106, 0.9391], ["O", 0.8025, 0.6617, 0.6684], ["O", 0.6453, 0.0716, 0.7075], ["O", 0.0625, 0.9377, 0.8498], ["O", 0.3447, 0.162, 0.9589], ["O", 0.8804, 0.26, 0.8982], ["O", 0.3556, 0.1854, 0.8936], ["Hf", 0.5105, 0.1357, 0.689], ["Hf", 0.4498, 0.7177, 0.8098], ["Dy", 0.1085, 0.5811, 0.8172], ["O", 0.3374, 0.156, 0.6687], ["O", 0.6806, 0.3296, 0.958], ["Hf", 0.7436, 0.2201, 0.7393], ["O", 0.6758, 0.9733, 0.914], ["Dy", 0.3303, 0.0052, 0.9267], ["O", 0.6978, 0.0487, 0.8428], ["O", 0.1235, 0.5179, 0.8996], ["O", 0.337, 0.817, 0.9103], ["O", 0.2143, 0.1252, 0.7857], ["Dy", 0.3117, 0.3428, 0.8112], ["Hf", 0.5695, 0.0426, 0.8086], ["O", 0.8322, 0.1802, 0.959], ["Hf", 0.3074, 0.7947, 0.6854], ["Dy", 0.8294, 0.8848, 0.9287], ["O", 0.4808, 0.3306, 0.7831], ["Dy", 0.7144, 0.7581, 0.7644], ["O", 0.5557, 0.2019, 0.8348], ["O", 0.4028, 0.0136, 0.7784], ["O", 0.536, 0.1029, 0.8963], ["O", 0.7388, 0.6245, 0.7277], ["Hf", 0.3123, 0.5422, 0.7484], ["O", 0.7363, 0.6382, 0.813], ["O", 0.4827, 0.6924, 0.9047], ["Dy", 0.0554, 0.917, 0.8021], ["O", 0.5995, 0.8914, 0.7881], ["Hf", 0.6401, 0.6624, 0.6938], ["O", 0.0482, 0.6536, 0.8565], ["Hf", 0.7842, 0.0038, 0.6923], ["O", 0.9718, 0.9983, 0.6723], ["O", 0.3202, 0.6687, 0.9603], ["O", 0.5071, 0.5041, 0.6648], ["O", 0.7099, 0.2255, 0.7834], ["O", 0.2782, 0.6825, 0.7236], ["Dy", 0.6701, 0.3947, 0.8081], ["O", 0.9685, 0.0727, 0.8955], ["O", 0.4776, 0.597, 0.78], ["O", 0.8793, 0.4032, 0.7251], ["O", 0.8301, 0.6923, 0.9562], ["O", 0.1651, 0.8261, 0.6644], ["Hf", 0.659, 0.6105, 0.8538], ["O", 0.1778, 0.8243, 0.958], ["Dy", 0.9116, 0.1743, 0.8562], ["Hf", 0.3876, 0.1648, 0.7579], ["O", 0.0217, 0.4944, 0.9599], ["O", 0.7483, 0.467, 0.8557], ["O", 0.9508, 0.617, 0.9118], ["O", 0.2116, 0.3483, 0.9606], ["O", 0.2428, 0.1629, 0.7269], ["Hf", 0.7187, 0.5061, 0.935], ["O", 0.418, 0.8695, 0.8314], ["O", 0.49, 0.4152, 0.8455], ["O", 0.8492, 0.1719, 0.6645], ["O", 0.3303, 0.6625, 0.6626], ["O", 0.5564, 0.7175, 0.8476], ["Hf", 0.5564, 0.2879, 0.8753], ["O", 0.5722, 0.4627, 0.9024], ["O", 0.0816, 0.7415, 0.7915], ["O", 0.4653, 0.9651, 0.6631], ["Dy", 0.1413, 0.9722, 0.695], ["Hf", 0.1535, 0.1154, 0.8787], ["Dy", 0.3752, 0.3408, 0.9342], ["O", 0.9969, 0.5171, 0.6675], ["Dy", 0.0276, 0.2445, 0.9329], ["O", 0.7031, 0.8411, 0.7212], ["Hf", 0.001, 0.7789, 0.8794], ["Dy", 0.8992, 0.5962, 0.7033], ["O", 0.1681, 0.3336, 0.6635], ["Hf", 0.6974, 0.1731, 0.9279], ["Dy", 0.0779, 0.1785, 0.7538]]}, "definitions": "The barrier for holes is the channel's valence edge less the insulator's, and that for electrons is the insulator's conduction edge less the channel's. By our own rule, the glass's valence edge passes over one filled level for every 20 anions, which in oxides usually puts it 0.2 to 0.7 eV under the highest, and with nitrogen can put it further. Its conduction edge passes over up to as many empty levels that are spread over fewer than ten atoms.", "run_times": ["r²SCAN and HSE06 on the channel's crystal in our DFT code (4 atoms): 11 s on 16 vCPUs (Intel Xeon).", "melt, quench and vibrations of the glass with PET-MAD, 6 runs (99 atoms): 1,688 to 2,262 s each on 4 vCPUs (AMD EPYC).", "r²SCAN relaxation of the glass in our DFT code, 6 runs (99 atoms): 169 to 679 s each on 16 vCPUs (Intel Xeon).", "levels of the glass in our DFT code, once with HSE06 and twice with dielectric-dependent PBE0, 6 runs (99 atoms): 521 to 1,152 s each on 16 vCPUs (Intel Xeon).", "melt and quench of the insulator on the channel with PET-MAD, 10 runs (276 atoms): 483 to 1,301 s each on 16 vCPUs (AMD EPYC, Intel Xeon).", "r²SCAN relaxation of the stack in our DFT code, 10 runs (366 atoms): 375 to 997 s each on 16 vCPUs (Intel Xeon)."]}